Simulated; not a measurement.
{"formula": "BaSr4Ti5O15", "space_group": "P4/mmm", "property": "point defect", "of": {"defect": "O vacancy", "site": ["O", "2h", 0.5, 0.5, 0.2022]}, "method": {"name": "HSE06 supercell at one k-point, with the atoms held where r²SCAN left them after a search in PBEsol, and corrected for its size", "program": "VASP 6.6.1, with our DFT code for the band gap and the permittivities, and pydefect 0.10.1 for the correction", "known_error": "Seven anion vacancies' levels were 0.5 eV from measured ones on average."}, "notes": ["A shallow level's depth isn't the hybrid's own, since the model takes its mass and permittivity from the study in r²SCAN. In such a compound of Ti, HSE06's gap may be too wide as well as too narrow, and the levels' depths err with it.", "The remaining notes are on the crystal's structure and ground state.", "The gap in r²SCAN is typically 20 to 30% too narrow, by our tests."], "caution": "Some of these results are doubtful; see the notes after them.", "values": {"host_band_gap_eV": 3.29, "stable_charges": [2, 1, 0], "further_charges_may_be_stable": true, "transition_levels": [{"charges": "+2/+1", "above_valence_band_eV": 3.29, "below_conduction_band_eV": 0.0, "kind": "shallow donor"}, {"charges": "+1/0", "above_valence_band_eV": 3.29, "below_conduction_band_eV": 0.0, "kind": "shallow donor"}]}, "structure": {"cell": {"a": 3.925, "c": 19.623}, "sites": [["Ba", "1a", 0, 0, 0], ["Sr", "2g", 0, 0, 0.2023], ["Sr", "2g", 0, 0, 0.4007], ["Ti", "1d", 0.5, 0.5, 0.5], ["Ti", "2h", 0.5, 0.5, 0.1033], ["Ti", "2h", 0.5, 0.5, 0.3015], ["O", "1c", 0.5, 0.5, 0], ["O", "2e", 0, 0.5, 0.5], ["O", "2h", 0.5, 0.5, 0.2022], ["O", "2h", 0.5, 0.5, 0.4007], ["O", "4i", 0, 0.5, 0.1046], ["O", "4i", 0, 0.5, 0.3015]], "relaxed_in": "r²SCAN", "starting_structure": "a calculated one from the Materials Project"}, "ground_state": {"method": "r²SCAN", "program": "our DFT code", "energy_above_hull_meV_per_atom": 3, "magnetic_order": "none"}, "notes_on_the_results": {"notes": ["The perfect crystal gains by a distortion that a defect or a carrier set off in another calculation, so it is probably unstable at 0 K, and these numbers are for the undistorted form.", "Charges from +2 to 0 were calculated, in a supercell of 125 atoms whose images lie 8.8 Å apart. There, at one mean-value k-point, away from Γ, VASP relaxed eight defect structures with PBEsol, and then, with r²SCAN, the best at each charge that the defect held. A relaxation stops, often at its first step in the second functional, once it is predicted to gain under 4 meV more in the first or 8 meV in the second, and that gain is counted. One that runs out of steps may have up to 50 meV left. The size correction (after Kumagai and Oba) uses a static permittivity taken as over 200. In our DFT code's perturbation theory with r²SCAN a polar vibration is imaginary, at 126i cm⁻¹, so the crystal has no static permittivity of its own, and that vibration is taken as real and very soft. Of three sites it is on the one that is lowest at a charge of +2, by 0.07 and 0.39 eV in PBEsol. Its other charges were started only there, and on another site its levels may differ. Of the six sites that O has, only three were calculated.", "VASP then ran HSE06 on two of the defect's structures and on the perfect cell, with the atoms held. Those are the states that were stable in r²SCAN or might become so, and the hybrid hasn't tested any other charge. The valence-band top is the perfect cell's highest level, moved by r²SCAN's step from its k-point to the true top, and the gap of 3.3 eV is HSE06's by our DFT code.", "As the Fermi level rises through the gap, the defect's charge goes from +2 to +1, then 0. (+2/+1) is shallow: no deeper state of its electron was found, and a hydrogen-like model with a calculated band mass of 0.83 free-electron masses binds it by under 0.01 eV. (+1/0) is shallow: no deeper state of its electron was found, and a hydrogen-like model with a calculated band mass of 0.83 free-electron masses binds it by under 0.01 eV. No negative state was found to be stable in the gap.", "Counting from the valence-band top, the study from r²SCAN's energies, in the same gap, has (+2/+1) shallow, under 0.01 eV from the conduction-band bottom by a hydrogen-like model; (+1/0) shallow, under 0.01 eV from the conduction-band bottom by a hydrogen-like model.", "At a charge of +2, its 2 nearest Ti (at first 1.95 Å away) move about 0.2 Å outwards.", "In HSE06 some of the charge is in a band at a charge of +1, so that state is left out.", "No run was made at a negative charge, since the search stops where PBEsol shows no level of the defect's own for more electrons, so such a state isn't ruled out.", "These further numbers aren't settled. A state at a charge of +1 isn't counted, since some of the charge is in a band. If it is counted, then by HSE06's own states, at +2 and +1, (+2/+1) lies 0.09 eV inside the conduction band. The energy of so spread an electron depends on the cell. At its one k-point, the perfect crystal's lowest empty level lies 0.18 eV above the conduction-band bottom, and the electron gains up to 0.09 eV by exchange with itself."]}, "run_times": {"this_property": ["Our DFT code, r²SCAN single point (25 atoms, 32 k-points): 8 s on 4 vCPUs (AMD EPYC).", "Our DFT code, HSE06 single point with band energies (25 atoms, 36 k-points, bands at 2 k-points): 91 s on 16 vCPUs (AMD EPYC).", "Our DFT code, r²SCAN single point with band energies (25 atoms, 98 k-points, bands at 4 k-points): 14 s on 4 vCPUs (AMD EPYC).", "Our DFT code, r²SCAN DFPT Γ-point phonons, permittivity and Born charges with their ground state (25 atoms, 50 k-points, further k-points of its own for the field's response): 89 s on 16 vCPUs (AMD EPYC).", "pydefect, finite-size charge corrections, 9 runs: 2 to 3 s each on 4 vCPUs, summing to 25 s.", "Its runs, timed or not, include those on the perfect crystal, and the semilocal search for the defect's structures."]}}